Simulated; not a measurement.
{"formula": "Sr4Ti3O10", "space_group": "I4/mmm", "property": "thermal expansion", "method": {"name": "the quasi-harmonic approximation to first order (Grüneisen's relation), by finite displacements in r²SCAN", "program": "The DFT code for the forces and stresses, with our own scripts for the phonons and their sums", "known_error": "In our test of r²SCAN on 31 insulators without moments, mostly simple and all bonded in three dimensions, which left out unsettled results, the mean coefficient near 300 K was typically 9% from the measured one, and nine in ten were within 20%."}, "notes": ["Wavevectors q are in the reciprocal axes of the conventional cell.", "The remaining notes are on the crystal's structure and ground state.", "The gap in r²SCAN is typically 20 to 30% too narrow, by our tests."], "caution": "Some of these results are doubtful; see the notes after them.", "structure": {"cell": {"a": 3.905, "c": 28.145}, "sites": [["Sr", "4e", 0, 0, 0.2976], ["Sr", "4e", 0, 0, 0.4315], ["Ti", "2a", 0, 0, 0], ["Ti", "4e", 0, 0, 0.1401], ["O", "4c", 0, 0.5, 0], ["O", "4e", 0, 0, 0.0694], ["O", "4e", 0, 0, 0.2093], ["O", "8g", 0, 0.5, 0.1389]], "relaxed_in": "r²SCAN", "starting_structure": "a calculated one from the Materials Project"}, "values": {"mean_linear_expansion_at_300_K_1e-6_per_K": null}, "ground_state": {"method": "r²SCAN", "program": "dft", "energy_above_hull_meV_per_atom": 0, "magnetic_order": "none"}, "notes_on_the_results": {"notes": ["The expansion isn't settled, since its modes vary too much over the zone: a set of wavevectors and a finer one give mean linear coefficients of 11.0 and 12.8 × 10⁻⁶/K, and differ by up to 4.0 along an axis. The numbers that follow may be far off, and aren't counted as results. The phonons are frozen waves at 4 special wavevectors, in supercells of up to 68 atoms, with the crystal pulled and pushed by up to 0.8%. As a check, a set that samples the zone more coarsely (2 special wavevectors, in supercells of up to 68 atoms) gives a mean coefficient of 11.0 × 10⁻⁶/K and a mean Grüneisen parameter of 1.98, both at 300 K. Along an axis the two sets' coefficients differ by up to 4.0 × 10⁻⁶/K. Both sets were chosen by the learned potential PET-OMAD, which gives 12.7 × 10⁻⁶/K for the mean coefficient at 300 K, on a structure that the potential relaxed and DFT didn't.", "At 300 K the mean linear coefficient is 12.8 × 10⁻⁶/K: 12.9 across c and 12.4 along c. The mean coefficient is 11.3 at 200 K, 13.5 at 400 K, 13.9 at 500 K, 14.3 at 700 K and 14.5 at 1000 K, and averages 14.0 from 300 to 1000 K. By 1300 K its length along an axis has changed by over 1.7%, beyond which this first-order theory isn't trusted. At face value, and if the crystal stays solid, it gives 14.6 at 1300 K. The modes and the stiffness are kept as at 0 K, so above 300 K a real crystal's coefficient usually rises further than these do. At 100 K these wavevectors give 7.8, which may be far off, since they stand poorly for the lowest modes.", "At 300 K the coefficient is the mean Grüneisen parameter, 2.28, times the heat capacity, 2.65 J/(K cm³), over three times the bulk modulus, 157.4 GPa by Reuss's bound, all at the volume that zero-point motion gives at 0 K. The first two multiply to the thermal pressure coefficient, by which the pressure rises at fixed volume: 6.03 MPa/K. The full quasi-harmonic approximation, which lets the crystal soften as it swells, gives 15.1 × 10⁻⁶/K, which differs by over 15%, and so isn't counted as a result. In our test on alkali halides it was 30 to 60% above measurement in PBEsol, and 10 to 25% in r²SCAN, while the first-order value was within 10% in both. Here the full approximation takes each frequency as a straight line in the strain. In our test on seven cubic crystals, a fifth to a third of its rise over the first-order value came from that simplification.", "The lowest third of the modes, at 126 cm⁻¹ on average and with 64% of their kinetic energy on Sr, have a Grüneisen parameter of 3.50, and add 7.8 × 10⁻⁶/K to the mean coefficient. For the middle third (273 cm⁻¹, 65% on O) those are 1.55 and 3.1, and for the highest (528 cm⁻¹, 86% on O) 1.36 and 1.9. In the coarser set of wavevectors the parameters differ from these by up to 0.77, and the frequencies by up to 3%. No mode at these wavevectors has a negative Grüneisen parameter.", "If the cell were held, the thermal pressure would grow by 6.12 across c and 5.87 along c, in MPa/K. The compliances that turn that into strain, at the volume of 0 K, are S₁₁ + S₁₂ = 3.10, S₁₃ = −1.03 and S₃₃ = 4.27 per TPa.", "Zero-point motion changes the static crystal's volume by +0.76%, and warming to 300 K by a further +0.77%, which makes 12.82 Å³ per atom. That takes the bulk modulus from the static crystal's 162.5 GPa to 152.3. The heat capacity at 300 K is 20.3 J/(K·mol of atoms) at constant volume, and 20.8 at constant pressure.", "The calculated modes' frequencies follow, in cm⁻¹ at the volume of 0 K, with each one's Grüneisen parameter under an even pressure in brackets. At q = (1/4, 0, 1/4), which stands for 25.0% of the zone: 60 (27), 71 (6.16), 81 (8.19), 87 (8.15), 89 (2.94), 100 (2.83), 106 (3.20), 108 (3.44), 125 (2.43), 126 (10), 128 (2.37), 132 (2.63), 135 (9.25), 153 (6.41), 159 (3.21), 160 (2.45), 161 (2.78), 167 (2.28), 178 (1.61), 187 (3.24), 207 (1.96), 230 (2.14), 232 (1.72), 232 (2.16), 246 (1.37), 252 (1.38), 259 (2.19), 267 (1.47), 270 (0.78), 281 (1.03), 288 (0.94), 291 (0.61), 315 (0.66), 326 (0.61), 348 (1.53), 359 (1.07), 387 (0.89), 407 (1.21), 463 (0.70), 490 (1.11), 493 (2.14), 502 (0.76), 503 (0.81), 508 (1.97), 515 (1.93), 518 (1.88), 523 (1.40), 569 (1.19), 750 (1.54), 754 (1.55), 770 (1.53). At q = (1/4, 1/4, 1/2), which stands for 25.0% of the zone: 84 (6.27), 91 (3.19), 97 (2.83), 101 (2.85), 103 (2.81), 113 (2.70), 113 (2.78), 116 (2.68), 121 (2.77), 122 (2.54), 129 (2.50), 157 (2.80), 163 (1.06), 167 (3.19), 171 (1.31), 172 (2.45), 176 (2.27), 177 (0.90), 186 (1.89), 198 (1.23), 201 (2.37), 215 (0.69), 236 (0.86), 238 (1.72), 287 (1.91), 291 (1.75), 307 (2.59), 313 (1.72), 316 (1.67), 338 (2.17), 341 (1.04), 348 (1.27), 350 (0.85), 362 (1.00), 380 (0.82), 380 (1.27), 403 (0.65), 419 (1.27), 455 (0.81), 479 (1.06), 488 (1.20), 496 (1.29), 500 (1.26), 504 (2.29), 508 (1.30), 518 (2.12), 527 (2.03), 537 (1.36), 779 (1.53), 785 (1.52), 796 (1.51). At q = (1/4, 1/4, 0), which stands for 25.0% of the zone: 81 (7.26), 90 (3.19), 96 (3.03), 103 (2.79), 106 (3.02), 108 (2.61), 113 (2.80), 116 (2.71), 121 (2.62), 122 (2.77), 126 (2.23), 159 (2.67), 163 (1.35), 171 (2.52), 172 (1.40), 173 (2.29), 175 (0.24), 175 (2.24), 186 (1.98), 197 (1.46), 203 (3.03), 225 (0.79), 229 (0.72), 242 (1.77), 281 (2.12), 287 (1.51), 307 (2.59), 315 (1.69), 316 (1.68), 337 (2.24), 340 (1.13), 347 (0.77), 350 (1.19), 362 (1.00), 378 (0.86), 384 (1.27), 403 (0.64), 421 (1.29), 455 (0.76), 480 (1.09), 488 (1.26), 495 (1.09), 500 (1.38), 504 (2.30), 509 (1.29), 518 (2.12), 527 (2.03), 535 (1.37), 780 (1.55), 784 (1.51), 796 (1.51). At q = (1/2, 1/4, 1/4), which stands for 25.0% of the zone: 82 (0.54), 94 (6.07), 106 (2.89), 109 (2.84), 111 (2.63), 111 (2.79), 115 (2.74), 117 (2.65), 118 (2.87), 124 (2.05), 125 (2.20), 143 (2.87), 149 (2.50), 157 (0.86), 167 (0.68), 172 (1.00), 181 (1.45), 186 (2.65), 192 (1.26), 194 (1.81), 198 (1.92), 219 (1.45), 231 (1.40), 268 (1.37), 289 (2.04), 295 (1.79), 311 (1.95), 356 (1.23), 359 (1.43), 368 (1.09), 372 (0.91), 395 (1.08), 400 (1.10), 406 (0.92), 408 (0.89), 415 (0.71), 439 (0.91), 442 (0.72), 457 (1.72), 465 (1.72), 479 (1.71), 485 (2.01), 491 (2.47), 498 (1.33), 505 (2.42), 513 (2.31), 515 (0.99), 525 (0.78), 785 (1.51), 794 (1.48), 808 (1.47).", "In DFT the crystal has no imaginary mode at the wavevectors that were calculated for these numbers, near the volume that zero-point motion gives it. It is stable throughout the zone in the learned potential PET-OMAD, on a structure that the potential relaxed and DFT didn't. But in the learned potentials PET-MAD and PET-OMat, which relax the structure in place of DFT, the crystal has imaginary modes of 25i and 63i cm⁻¹ at rest or under a slight strain. None of the distortions that DFT tried, which a separate search in learned potentials chose and which were frozen in with nothing relaxed, lowers its energy by as much as 0.3 meV per atom. If it has a very soft mode after all, so few wavevectors miss what that adds. Left out are defects, melting and other changes of phase, and any anharmonicity beyond the modes' shift with strain.", "In its harmonic spectrum, by frozen waves, a mode at Γ or on the zone's boundary is too soft, beside the calculation's noise, to be sure of its frequency or that it's real."]}, "run_times": {"this_property": ["The learned potential PET-OMAD, relaxation, and quasi-harmonic phonons in supercells (17-atom unit cell): 2.5 min on 4 vCPUs (AMD EPYC).", "The learned potential PET-MAD, relaxation, and quasi-harmonic phonons in supercells (17-atom unit cell): 4.0 min on 4 vCPUs (AMD EPYC).", "The learned potential PET-OMat, relaxation, and quasi-harmonic phonons in supercells (17-atom unit cell): 2.5 min on 4 vCPUs (AMD EPYC).", "The learned potential PET-MAD, search for soft phonons and shears in small supercells, with nothing relaxed (17-atom unit cell, 4 irreducible q-points): 45 s on 4 vCPUs (AMD EPYC).", "The learned potential PET-OMat, search for soft phonons and shears in small supercells, with nothing relaxed (17-atom unit cell, 4 irreducible q-points): 26 s on 4 vCPUs (AMD EPYC).", "r²SCAN single point, 4 runs: from 18 s to 39 s (both of those: 17 atoms, 200 k-points) on 4 vCPUs, summing to 1.7 min.", "r²SCAN single point (17 atoms, 200 k-points): 6 s on 16 vCPUs (AMD EPYC).", "r²SCAN single point, 23 runs: from 14 s (17 atoms, 128 k-points) to 27 s (34 atoms, 20 k-points) on 4 vCPUs (Intel Xeon), summing to 7.0 min.", "r²SCAN single point, 272 runs (68 atoms): from 33 s (30 k-points) to 5.4 min (32 k-points) on 16 vCPUs, summing to 7.8 h.", "Together these used 125 vCPU-hours."]}}